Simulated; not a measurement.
{"title": "Diffusion of C through ordered TiAlN₂, as an interstitial", "series": ["C in conducting nitrides, between the sites", "Light impurities in ordered TiAlN₂, between the sites"], "method": "Plane-wave PAW DFT in VASP 6.6.1, in a neutral periodic cell of the ideal crystal, of fixed size, with no spin–orbit coupling. The supercells have no spin, though PBEsol tested the guest's main structures for a moment. The learned potentials PET-OMat-S 1.0 and PET-MAD-S 1.6 proposed structures and shaped the optimiser's steps, and give none of the values. r²SCAN relaxed them with quicker settings: a coarse 2×2×2 k-mesh, a smearing of 0.2 eV, a cutoff of 400 eV, and softer PAW datasets, some with fewer semicore shells. Those also gave the guest's force constants, by central differences with the host held still. Its final energies are single points at 500 eV, with the recommended or harder datasets, on a 5×5×5 mesh in the coarse mesh's density (Harris's energy), extrapolated from a smearing of 0.1 eV to none. For those each structure was given any symmetry that it had within 0.1 Å, and stretched to those datasets' lattice, which was relaxed at 800 eV. r²SCAN+rVV10, PBEsol and RPBE gave single points at those structures on the coarse mesh, stretched to each one's own lattice (for r²SCAN+rVV10 only to first order, by the pressure), and take r²SCAN's correction for the mesh and its force constants. Each relaxed its own gases and elements.", "search": "Between them the potentials found 42 forms and tried 187 paths. r²SCAN's runs on those that could matter numbered 66 for single points, 3 for relaxations and 12 for searches for saddles. Each new saddle that converged was followed down to its ends. Twenty random cases were searched again, harder and from another seed but with the same potentials. They gave no path that was over 0.02 eV (1%) lower. The guest may push out a host atom that stays near, but the crystal has no other defect. In a real film, grain boundaries are often much faster than the lattice.", "definitions": "A migration barrier is the highest saddle of the lowest path found on which the guest can travel without end in those directions, over its lowest form. Directions are on the conventional cell's three axes. The diffusivity is a lone interstitial's, from harmonic transition-state theory for each hop found, summed over the crystal's network of them. It counts only the guest's own vibrations, and leaves out the host's, tunnelling, recrossing, expansion, melting and changes of phase. The theory fails where a barrier is under a few kT, and an error of 0.1 eV is 0.75 decades at 400 °C. The activation energy and D₀ are those of the tangent to ln D against 1/kT. The permeability is the interstitials' steady flux times a film's thickness, with 1 bar of each named gas on one side and no guest on the other. It assumes a dilute solution, surfaces in equilibrium with the gases, and that no compound of the guest forms, so under a reactive gas it's only a coefficient, to be scaled down to the guest's real activity. A relaxation volume is the defect's swelling of the crystal at a fixed shape: the rise in the cell's pressure times its volume, over the bulk modulus for an even scaling of the perfect crystal. A free crystal's can differ much where the crystal is anisotropic or its atoms shift under pressure, and a small one even in sign. The strain energy is roughly what the even swelling would release, and hasn't been taken off.", "known_errors": "The main method was set against measurements of B, C, N or O in compounds: 1 of its activation energies was off by 8% (0.17 eV too high). That had too few cases for a verdict. Any other quantity here is unchecked. In tests, a still finer mesh moved barriers by up to 0.04 eV (3%) in eight cases, harder datasets at 600 eV by up to 0.01 eV (1%) in six, and a self-consistent density by as much in five. The fine mesh's own correction can be 0.2 eV (about 10%), so the path that the coarse one chose may not be quite the lowest. The cell's size wasn't tested. Relaxation volumes come from the coarse mesh, and were up to 12% off for five interstitials, and probably about 20% for copper's vacancy, though one doubtful test gave 50%. A hop that seemed to lie well under the highest had only one single point, which can miss its top.", "host": {"name": "ordered TiAlN₂", "structure": "rock salt with its two metals in the γ-LiFeO₂ order, as a model of the random alloy", "space_group": "I4_1/amd (141)", "r²SCAN lattice constants, Å": [4.155, 4.155, 8.318], "r²SCAN bulk modulus, under a uniform stretch with no relaxation, GPa": 278, "supercell": "128 sites, about 12 Å or more from their images", "formation energy, eV per atom": {"r²SCAN": -1.56, "r²SCAN+rVV10": -1.63, "PBEsol": -1.52, "RPBE": -1.14}, "r²SCAN mean Bader charges, e": {"Ti": 1.82, "Al": 2.46, "N": -2.14}}, "traps": "In r²SCAN, the N vacancy binds this guest by 6.76 eV. With vacancies in equilibrium, r²SCAN has at most about 10^-19 of the guests as interstitials at 400 °C. So a measured diffusivity would be that much lower, unless the guest moves faster with vacancies, which wasn't calculated. Such traps lower the effective diffusivity, but not the steady permeation by interstitials.", "values": {"migration barrier within the (0 0 1) plane, eV": {"static": {"r²SCAN": 1.98, "r²SCAN+rVV10": 1.98, "PBEsol": 1.99, "RPBE": 1.86}, "with zero-point energies": {"r²SCAN": 1.92, "r²SCAN+rVV10": 1.92, "PBEsol": 1.94, "RPBE": 1.81}}, "migration barrier in all three dimensions, eV": {"static": {"r²SCAN": 2.53, "r²SCAN+rVV10": 2.53, "PBEsol": 2.33, "RPBE": 2.3}, "with zero-point energies": {"r²SCAN": 2.48, "r²SCAN+rVV10": 2.48, "PBEsol": 2.28, "RPBE": 2.25}}, "agreement": "r²SCAN, r²SCAN+rVV10, PBEsol and RPBE put the lowest static barrier from 1.86 to 1.99 eV, a spread of 7% of r²SCAN's value.", "directions": "At its barrier, travel within the (0 0 1) plane is by separate channels or layers that run different ways, and one guest keeps to one of them. They meet 2.53 eV over the lowest form, in r²SCAN with the quicker settings.", "diffusivity in the fastest direction": {"direction, in r²SCAN at 400 °C": "within the (0 0 1) plane", "log₁₀ D, with D in m²/s": {"100 °C": {"r²SCAN": -33.1, "r²SCAN+rVV10": -33.1, "PBEsol": -33.3, "RPBE": -31.5}, "400 °C": {"r²SCAN": -21.4, "r²SCAN+rVV10": -21.4, "PBEsol": -21.5, "RPBE": -20.5}, "800 °C": {"r²SCAN": -16.0, "r²SCAN+rVV10": -16.0, "PBEsol": -16.0, "RPBE": -15.4}}, "activation energy at 400 °C, eV": {"r²SCAN": 1.94, "r²SCAN+rVV10": 1.94, "PBEsol": 1.96, "RPBE": 1.83}, "log₁₀ D₀ at 400 °C, with D₀ in m²/s": {"r²SCAN": -6.9, "r²SCAN+rVV10": -6.9, "PBEsol": -6.8, "RPBE": -6.8}}, "diffusivity in the slowest direction": {"direction, in r²SCAN at 400 °C": "along [0 0 1]", "log₁₀ D, with D in m²/s": {"100 °C": {"r²SCAN": -39.7, "r²SCAN+rVV10": -39.7, "PBEsol": -37.0, "RPBE": -36.6}, "400 °C": {"r²SCAN": -24.6, "r²SCAN+rVV10": -24.7, "PBEsol": -23.1, "RPBE": -22.9}, "800 °C": {"r²SCAN": -17.7, "r²SCAN+rVV10": -17.7, "PBEsol": -16.7, "RPBE": -16.5}}, "activation energy at 400 °C, eV": {"r²SCAN": 2.5, "r²SCAN+rVV10": 2.5, "PBEsol": 2.3, "RPBE": 2.27}, "log₁₀ D₀ at 400 °C, with D₀ in m²/s": {"r²SCAN": -5.9, "r²SCAN+rVV10": -6.0, "PBEsol": -5.9, "RPBE": -5.9}}, "log₁₀ of the permeability in the fastest direction, in atoms m⁻¹ s⁻¹": {"under CH₄ and H₂": {"100 °C": {"r²SCAN": -75.8, "r²SCAN+rVV10": -75.0, "PBEsol": -77.7, "RPBE": -71.3}, "400 °C": {"r²SCAN": -29.9, "r²SCAN+rVV10": -29.4, "PBEsol": -30.9, "RPBE": -27.3}, "800 °C": {"r²SCAN": -8.3, "r²SCAN+rVV10": -8.0, "PBEsol": -9.0, "RPBE": -6.7}}}}, "the lowest form, in r²SCAN": {"form": "The guest is on a site of N, 0.62 Å from its centre. Site with no atom of its own within 0.7 Å: N (0.6 Å from the guest). An atom of N (1.4 Å from the guest) lies off the sites, or shares one.", "guest's nearest atoms' distances, Å": {"N": [1.36]}, "guest's Bader charge, e": -0.85, "guest's Bader volume, Å³": 8.7, "quanta of the guest's vibrations, meV": [80, 92, 134], "relaxation volume, Å³": 12.2, "strain energy of the fixed cell, eV": 0.11, "atoms around the guest (x y z from it, Å)": "N 0.00 -0.99 -0.94; Al 0.00 1.84 -0.31; Ti 0.00 -0.42 1.91; Ti -1.97 -0.43 -0.35; Ti 1.97 -0.43 -0.35; N 0.00 1.71 1.76; Al 0.00 -0.34 -2.61; N 2.13 1.69 -0.22; N -2.13 1.69 -0.22; Al 0.00 -2.72 -0.38; N -2.09 -0.44 1.88; N 2.09 -0.44 1.88; N 0.00 1.66 -2.33; N 0.00 -2.51 1.64; Al -2.08 1.65 1.75; Al 2.08 1.65 1.75; N -2.10 -2.55 -0.24; N 2.10 -2.55 -0.24; N 2.09 -0.44 -2.54; N -2.09 -0.44 -2.54"}, "the highest saddle for travel within the (0 0 1) plane, in r²SCAN": {"on a hop in which": "the guest moves 1.84 Å", "form": "The guest lies 1.4 Å from the nearest site, which is one of N.", "guest's nearest atoms' distances, Å": {"Al": [1.84, 1.84], "N": [1.86, 1.86], "Ti": [2.37, 2.37, 2.37, 2.37]}, "guest's Bader charge, e": -1.48, "guest's Bader volume, Å³": 10.2, "quanta of the guest's vibrations across the path, meV": [72, 129], "relaxation volume, Å³": 13.2, "strain energy of the fixed cell, eV": 0.13, "atoms around the guest (x y z from it, Å)": "Al 0.00 -1.34 -1.26; Al 0.00 1.34 1.26; N 0.00 1.39 -1.24; N 0.00 -1.39 1.24; Ti 1.95 0.96 -0.95; Ti -1.95 0.96 -0.95; Ti -1.95 -0.96 0.95; Ti 1.95 -0.96 0.95; N 2.14 -1.11 -1.20; N -2.14 -1.11 -1.20; N 2.14 1.11 1.20; N -2.14 1.11 1.20; N 0.00 -1.05 -3.09; N 0.00 1.05 3.09; N 0.00 -3.19 -0.96; N 0.00 3.19 0.96; Ti 0.00 -1.07 3.19; Ti 0.00 1.07 -3.19; Al 0.00 3.24 -1.06; Al 0.00 -3.24 1.06"}, "the highest saddle for travel in all three dimensions, in r²SCAN": {"on a hop in which": "the guest moves 2.19 Å", "form": "The guest lies 1.28 Å from the nearest site, which is one of Al.", "guest's nearest atoms' distances, Å": {"N": [1.61, 1.92], "Al": [1.78], "Ti": [1.84]}, "guest's Bader charge, e": -1.0, "guest's Bader volume, Å³": 8.6, "quanta of the guest's vibrations across the path, meV": [61, 141], "relaxation volume, Å³": 13.0, "strain energy of the fixed cell, eV": 0.13, "atoms around the guest (x y z from it, Å)": "N 0.06 0.99 1.27; Al 0.27 1.34 -1.14; Ti 0.06 -1.26 1.34; N 0.07 -1.55 -1.13; Ti -1.83 -1.01 -0.79; Ti 1.96 -1.05 -0.79; N -2.16 1.04 -0.76; Al -2.03 0.98 1.23; N 2.23 1.06 -0.77; Al 2.16 0.99 1.24; N -2.04 -1.15 1.37; N 2.16 -1.13 1.36; N 0.07 0.98 -2.91; Al 0.07 -1.17 -2.99; N 0.07 3.14 -0.97; Ti 0.07 3.08 1.26; Al 0.05 -3.36 -0.85; N 0.07 -3.26 1.17; Ti 0.07 0.97 3.35"}, "path": {"about": "These hops can be repeated without end, with any steps between forms that differ by under 0.35 Å, which are taken to have no barrier and aren't listed. Energies here are r²SCAN's with the quicker settings, which can be 0.1 eV or more off, over form A, which is the lowest. A form with no energy wasn't fully relaxed in DFT, and its shape may be a learned potential's.", "forms": {"A": {"energy, eV": 0.0, "form": "The guest is on a site of N, 0.62 Å from its centre. Site with no atom of its own within 0.7 Å: N (0.6 Å from the guest). An atom of N (1.4 Å from the guest) lies off the sites, or shares one.", "guest's nearest atoms' distances, Å": {"N": [1.36]}}, "B": {"energy, eV": null, "form": "The guest is on a site of N, 0.49 Å from its centre. Site with no atom of its own within 0.7 Å: N (0.5 Å from the guest). An atom of N (1.3 Å from the guest) lies off the sites, or shares one.", "guest's nearest atoms' distances, Å": {"N": [1.34]}}}, "hops": [{"from": "A", "to": "B", "in which": "an atom of N moves 1.01 Å", "top, eV": 0.95}, {"from": "B", "to": "B", "in which": "the guest moves 1.84 Å", "top, eV": 1.99}, {"from": "B", "to": "A", "in which": "an atom of N moves 1.01 Å", "top, eV": 0.95}, {"from": "A", "to": "A", "top, eV": null, "note": "No saddle was shown to join these forms. The path is a learned potential's or a straight one, which DFT checked only by single points."}]}, "run_times": ["a perfect crystal, relaxed in r²SCAN in VASP, 5 runs (1 to 8 atoms): 50 to 2,509 s each on 32 vCPUs (AMD EPYC).", "a perfect crystal, relaxed in PBEsol in VASP, 4 runs (1 to 8 atoms): 27 to 818 s each on 32 vCPUs (AMD EPYC).", "a perfect crystal, relaxed in RPBE in VASP, 4 runs (1 to 8 atoms): 27 to 925 s each on 32 vCPUs (AMD EPYC, Intel Xeon).", "a perfect crystal, relaxed in r²SCAN+rVV10 in VASP, 4 runs (1 to 8 atoms): 52 to 1,733 s each on 32 vCPUs (AMD EPYC).", "a reference gas, relaxed in r²SCAN in VASP, with its vibrations, 3 runs (2 to 5 atoms): 197 to 443 s each on 16 vCPUs (AMD EPYC).", "a reference gas, relaxed in PBEsol in VASP, with its vibrations, 3 runs (2 to 5 atoms): 131 to 223 s each on 16 vCPUs (AMD EPYC).", "a reference gas, relaxed in RPBE in VASP, with its vibrations, 3 runs (2 to 5 atoms): 90 to 269 s each on 16 vCPUs (AMD EPYC, Intel Xeon).", "a reference gas, relaxed in r²SCAN+rVV10 in VASP, with its vibrations, 3 runs (2 to 5 atoms): 550 to 2,214 s each on 16 vCPUs (AMD EPYC).", "single points in r²SCAN and r²SCAN+rVV10 in VASP, with Bader charges by critic2, and r²SCAN's levels on the fine mesh, 6 runs (128 to 129 atoms): 3,148 to 9,035 s each on 32 vCPUs (AMD EPYC, Intel Xeon).", "a PBEsol single point in VASP, on the coarse mesh, 6 runs (128 to 129 atoms): 895 to 1,342 s each on 16 vCPUs (AMD EPYC, Intel Xeon).", "a RPBE single point in VASP, on the coarse mesh, 6 runs (128 to 129 atoms): 988 to 1,480 s each on 16 vCPUs (AMD EPYC, Intel Xeon).", "a search for forms and paths with the learned potential PET-OMat-S 1.0, which only proposes structures (129 atoms): 2,274 s on 8 vCPUs (AMD EPYC).", "a search for forms and paths with the learned potential PET-MAD-S 1.6, which only proposes structures (129 atoms): 1,830 s on 8 vCPUs (Intel Xeon).", "the choice of the next runs, with any further paths from the learned potential PET-OMat-S 1.0, 8 runs: 3 to 7 s each on 4 vCPUs (AMD EPYC, Intel Xeon).", "a r²SCAN single point in VASP, to screen a proposed structure, 66 runs (129 atoms): 455 to 1,254 s each on 16 vCPUs (AMD EPYC, Intel Xeon).", "a r²SCAN relaxation in VASP, with the guest's force constants, 3 runs (129 atoms): 1,872 to 3,096 s each on 32 vCPUs (AMD EPYC).", "a r²SCAN search for a saddle in VASP, with the guest's force constants and a descent to its ends, 7 runs (129 atoms): 1,527 to 5,941 s each on 32 vCPUs (AMD EPYC, Intel Xeon).", "a r²SCAN search for a saddle in VASP, from an elastic band, with the guest's force constants and a descent to its ends, 5 runs (129 atoms): 5,111 to 10,281 s each on 32 vCPUs (AMD EPYC, Intel Xeon).", "PBEsol single points in VASP, with and without spin, 2 runs (129 atoms): 1,474 to 1,935 s each on 16 vCPUs (AMD EPYC, Intel Xeon)."]}